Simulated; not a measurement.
{"formula": "Cd2(SO4)(OH)2", "space_group": "C2/c", "property": "effective masses", "method": {"name": "r²SCAN without spin–orbit coupling or phonons, as the bare bands' conductivity masses, averaged over each edge's carriers at 300 K", "program": "The DFT code and BoltzTraP2 26.3.1", "known_error": "In our tests against HSE06 with spin–orbit coupling, r²SCAN's mean masses were 8% off for the electrons of 12 semiconductors and 13% off for the holes of nine, which were mostly too light."}, "notes": ["A carrier's mass is the harmonic mean over directions.", "The distance to the next band is the least at one k-point, among the states within 0.1 eV of the edge.", "Coordinates of k are in the reciprocal axes of the conventional cell.", "The remaining notes are on the crystal's structure and ground state.", "The gap in r²SCAN is typically 20 to 30% too narrow, by our tests."], "values": {"electron_mass_mₑ": 0.43, "electron_masses_by_direction_mₑ": {"along b": 0.4, "at 9° from c": 0.43, "at 9° from the normal to the bc plane": 0.47}, "electron_density_of_states_mass_mₑ": 0.43, "effective_density_of_conduction_states_at_300_K_per_cm3": 7e+18, "conduction_bottom_at": "Γ", "distance_to_the_next_conduction_band_eV": 2.97, "hole_mass_mₑ": 1.8, "hole_masses_by_direction_mₑ": {"along b": 1.4, "at 8° from a": 1.8, "at 8° from the normal to the ab plane": 2.7}, "hole_density_of_states_mass_mₑ": 2.8, "effective_density_of_valence_states_at_300_K_per_cm3": 1.2e+20, "valence_top_at": "near k = (0.89, 0, −0.51)", "distance_to_the_next_valence_band_eV": 0.0}, "structure": {"cell": {"a": 11.602, "b": 7.753, "c": 6.485, "beta": 116.74}, "sites": [["Cd", "8f", 0.2487, 0.0974, 0.1866], ["H", "8f", 0.0904, 0.1398, 0.6931], ["S", "4e", 0, 0.3132, 0.25], ["O", "8f", 0.0417, 0.2056, 0.108], ["O", "8f", 0.1093, 0.4248, 0.4058], ["O", "8f", 0.1816, 0.1335, 0.7995]], "relaxed_in": "r²SCAN", "starting_structure": "a calculated one from the Materials Project"}, "ground_state": {"method": "r²SCAN", "program": "dft", "energy_above_hull_meV_per_atom": 0, "magnetic_order": "none"}, "run_times": {"this_property": ["r²SCAN single point with band energies, 6 runs (22 atoms, 36 k-points): from 7 s (bands at 35 k-points) to 20 s (bands at 320 k-points) on 16 vCPUs (AMD EPYC), summing to 90 s.", "r²SCAN single point with band energies (22 atoms, 36 k-points, bands at 1 k-point): 11 s on 4 vCPUs (AMD EPYC).", "BoltzTraP2, band interpolation and Boltzmann transport (22 atoms, 5 bands, 607 irreducible k-points): 31 s on 4 vCPUs (AMD EPYC).", "Together these used 27 vCPU-minutes."]}}